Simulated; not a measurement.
{"formula": "MgHf3Ni8", "space_group": "R3m", "property": "optical response and colour of a metal", "method": {"name": "r²SCAN", "program": "dft", "known_error": "In our tests on 21 metals, its reflectance near 633 nm missed the measured one by 4 percentage points in the median, but by 19 to 28 in copper, TiN and AuAl₂, and in an earlier test by 38 in VN."}, "notes": ["The spectrum is that of independent particles, without local fields or spin–orbit coupling. The free electrons' damping isn't calculated, but taken as 0.1 eV. The transitions between bands are smeared by 0.1 eV, and their lifetimes, which would smooth peaks and dips, are left out.", "A reflectance is a flat surface's at normal incidence, and the colour is that of its mirror reflection in daylight. They and ε are means over polarisations. The film is free-standing and has that mean ε, and the sunlight is AM1.5G. The sphere is far smaller than the wavelength, and a value for a range is a mean over photon energy.", "The lowest plasmon is taken as the first energy at which ε₁ rises through zero with an ε₂ under 2, or under 5 if that zero is sharp. The strongest peak of energy loss can lie far higher. Over 8 eV ε₁ often grazes zero, so the plasmon can be many eV wide, and another zero could have counted. Its energy hasn't been tested against measurement."], "structure": {"cell": {"a": 4.82, "c": 23.666}, "sites": [["Mg", "3a", 0, 0, 0], ["Hf", "3a", 0, 0, 0.1232], ["Hf", "3a", 0, 0, 0.5062], ["Hf", "3a", 0, 0, 0.6326], ["Ni", "3a", 0, 0, 0.3162], ["Ni", "3a", 0, 0, 0.8157], ["Ni", "9b", 0.1651, 0.8349, 0.3997], ["Ni", "9b", 0.1677, 0.8323, 0.8981]], "relaxed_in": "r²SCAN", "starting_structure": "a guess, made by putting other elements into a known structure and scaling its cell"}, "values": {"unscreened_plasma_energy_of_free_electrons_eV": 2.61, "polarisation_of_plasmon_and_onset": "none, as they are those of the mean ε", "lowest_plasmon_eV": 15.65, "interband_onset_eV": null, "reflectance_percent": {"450 nm": 56, "550 nm": 60, "633 nm": 65, "650 nm": 66}, "permittivity_at_633_nm": {"ε1": -9.7, "ε2": 24}, "interband_ε2": {"0.5 eV": 104, "0.75 eV": 49, "1 eV": 49, "1.25 eV": 51, "1.5 eV": 46, "2 eV": 24, "3 eV": 14, "5 eV": 8.0}, "plasmonic_quality_−ε1/ε2_at_633_nm": 0.4, "colour_CIELAB": {"L*": 83, "a*": 1, "b*": 5, "C*": 5}, "sunlight_absorbed_by_an_opaque_piece_percent": 35, "daylight_through_a_10_nm_film_percent": 20, "width_of_hyperbolic_range_eV": 0.0, "absorption_of_a_small_sphere_in_water_um2_per_um3": {"400 to 700 nm": 15, "700 to 1350 nm": 3.1}, "mean_interband_ε2_from_800_to_2500_nm": 54}, "ground_state": {"method": "r²SCAN", "program": "dft", "energy_above_hull_meV_per_atom": 30, "magnetic_order": "none"}, "notes_on_the_results": {"notes": ["The mean ε₁ first rises through zero at 0.82 eV, but with an ε₂ of 44 that is too damped to count as a plasmon. The lowest zero that is sharp, or has little loss, is the plasmon at 15.65 eV.", "The mean ε₂ of the transitions between bands is already over 1 at 0.3 eV, the lowest energy that is looked at, so no onset is given. A clear window, in which it stays under 1 just above the plasmon, is looked for only where the plasmon lies under 5 eV.", "The absorption of a small sphere of it in water has no strong, clear peak between 0.5 and 5 eV, but rises to 66 μm² per μm³ by 5 eV. The sphere's plasmon needs ε₁ near −3.5 and a small ε₂."]}, "run_times": {"this_property": ["r²SCAN single point with independent-particle optics (12 atoms, 392 k-points, 223 bands, k·p interpolation between the k-points): 2.3 min on 4 vCPUs (AMD EPYC)."]}}